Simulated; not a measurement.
{"series": "the step Ge–Ge + HF → Ge–F + H–Ge, at the O vacancy of amorphous GeO₂ in a stack of GeO₂ on Ge(001), by its depth at interface 1, Ge(001) under GeO₂", "what_changes": "its depth, and with it the local bonds and strain, which differ from site to site", "about": "These values are gathered from the members' own records, and the series may have further members that aren't given here. A pair of members is compared in the methods that have both. The methods disagree on it if two put it in opposite orders, each by more than any stated margin, and it's otherwise too close to tell if one is within that margin. Signs are counted likewise. A percentage is null where the mean size is within the margin. Agreement between methods doesn't show that they're right.", "quantities": [{"quantity": "the barrier from the start, in eV", "methods_and_checks": ["Plane-wave PAW DFT, with waves that fade out about a cutoff of 510 eV and end at 561, the one k-point (¼, ¼, ¼) and 0.01 eV of Gaussian smearing. A learned potential proposed each route, and r²SCAN and HSE06 each relaxed its ends and its elastic band, unless a member's note says otherwise. The other hybrids are single points on HSE06's path, and the other functionals on r²SCAN's. Each member has its own lowest route, so the partner atoms can differ, as well as what the series changes. A route has a start and an end. Each is this route's own local minimum, with the reactants or the products side by side, and their lowest form can lie well under it. A site alone was relaxed once from the clean stack's structure, with no search for lower forms. Against 10 measured activation energies of H₂'s reaction with dangling bonds and of the H's loss, with zero-point terms, HSE06 was 0.35 eV off on average (16% of their size). That missed our marks, but beat predicting no change between like cases. The others' mean misses were: HISS 0.36 eV (17%), r²SCAN 0.39 eV (18%). At the Si and Ge of a channel, its barriers counted from H₂ in the gas were on average 0.33 eV too low (21%), and its energies to free an H atom 0.48 eV too high (18%). Some of the measured barriers count from H₂ dissolved in the oxide, which could move that first error by 0.1 eV (6%) either way. Those are all in Si, SiGe, SiC or SiO₂, and no other material's, passivant's or step's energy was checked."], "members": [{"member": "at a depth of 0.6 Å (O181, which was bonded to four O)", "note": "In HSE06 and r²SCAN the step between the relaxed ends differs from its name, as Ge121–O186 also forms and Ge125–O167 also forms. In HSE06 and r²SCAN an atom over 5 Å away moves by over 0.4 Å between the ends, so the energies may include a change in the stack itself. In r²SCAN another route's end, with the products placed otherwise, lies 0.11 eV under this one's, so the barrier from there is that much higher.", "HSE06": 1.0, "HISS": 1.18, "r²SCAN": 0.94, "r²SCAN+rVV10": 0.96, "RPBE": 0.72}, {"member": "at a depth of 1.9 Å (O134, which was bonded to four O)", "note": "In r²SCAN the program warned that an end may lie above its minimum, which would make the barrier from it too low. In r²SCAN another route's end, with the products placed otherwise, lies 0.06 eV under this one's, so the barrier from there is that much higher.", "HSE06": 1.88, "HISS": 2.04, "r²SCAN": 1.77, "r²SCAN+rVV10": 1.78, "RPBE": 1.57}, {"member": "at a depth of 2.1 Å (O141, which was bonded to four O)", "note": "In r²SCAN another route's start, with the reactants placed otherwise, lies 0.10 eV under this one's, so the barrier from there is that much higher.", "HSE06": 2.17, "HISS": 2.35, "r²SCAN": 2.01, "r²SCAN+rVV10": 2.0, "RPBE": 1.9}, {"member": "at a depth of 5.7 Å (O186, which was bonded to four O)", "note": "In HSE06 and r²SCAN an atom over 5 Å away moves by over 0.4 Å between the ends, so the energies may include a change in the stack itself.", "HSE06": 1.1, "HISS": 1.16, "r²SCAN": 1.22, "r²SCAN+rVV10": 1.23, "RPBE": 1.15}], "agreement": {"margin": 0.05, "all methods": {"on_each_member's_sign": {"agree": 4, "disagree": 0}, "on_each_pair's_order": {"agree": 5, "disagree": 0, "too_close_to_tell": 1}}, "HISS against HSE06": {"on_each_member's_sign": {"agree": 4, "disagree": 0}, "on_each_pair's_order": {"agree": 5, "disagree": 0, "too_close_to_tell": 1}, "mean_difference": 0.145, "mean_absolute_difference_as_percent_of_the_mean_size": 9.4, "mean_absolute_difference_in_changes_between_members_as_percent_of_their_mean_size": 8.9}, "r²SCAN against HSE06": {"on_each_member's_sign": {"agree": 4, "disagree": 0}, "on_each_pair's_order": {"agree": 6, "disagree": 0}, "mean_difference": -0.0525, "mean_absolute_difference_as_percent_of_the_mean_size": 7.3, "mean_absolute_difference_in_changes_between_members_as_percent_of_their_mean_size": 20.7}, "r²SCAN+rVV10 against HSE06": {"on_each_member's_sign": {"agree": 4, "disagree": 0}, "on_each_pair's_order": {"agree": 6, "disagree": 0}, "mean_difference": -0.045, "mean_absolute_difference_as_percent_of_the_mean_size": 7.2, "mean_absolute_difference_in_changes_between_members_as_percent_of_their_mean_size": 22.4}, "RPBE against HSE06": {"on_each_member's_sign": {"agree": 4, "disagree": 0}, "on_each_pair's_order": {"agree": 6, "disagree": 0}, "mean_difference": -0.203, "mean_absolute_difference_as_percent_of_the_mean_size": 14.8, "mean_absolute_difference_in_changes_between_members_as_percent_of_their_mean_size": 25.4}}}, {"quantity": "the reverse barrier, in eV", "methods_and_checks": ["Plane-wave PAW DFT, with waves that fade out about a cutoff of 510 eV and end at 561, the one k-point (¼, ¼, ¼) and 0.01 eV of Gaussian smearing. A learned potential proposed each route, and r²SCAN and HSE06 each relaxed its ends and its elastic band, unless a member's note says otherwise. The other hybrids are single points on HSE06's path, and the other functionals on r²SCAN's. Each member has its own lowest route, so the partner atoms can differ, as well as what the series changes. A route has a start and an end. Each is this route's own local minimum, with the reactants or the products side by side, and their lowest form can lie well under it. A site alone was relaxed once from the clean stack's structure, with no search for lower forms. Against 10 measured activation energies of H₂'s reaction with dangling bonds and of the H's loss, with zero-point terms, HSE06 was 0.35 eV off on average (16% of their size). That missed our marks, but beat predicting no change between like cases. The others' mean misses were: HISS 0.36 eV (17%), r²SCAN 0.39 eV (18%). At the Si and Ge of a channel, its barriers counted from H₂ in the gas were on average 0.33 eV too low (21%), and its energies to free an H atom 0.48 eV too high (18%). Some of the measured barriers count from H₂ dissolved in the oxide, which could move that first error by 0.1 eV (6%) either way. Those are all in Si, SiGe, SiC or SiO₂, and no other material's, passivant's or step's energy was checked."], "members": [{"member": "at a depth of 0.6 Å (O181, which was bonded to four O)", "note": "In HSE06 and r²SCAN the step between the relaxed ends differs from its name, as Ge121–O186 also forms and Ge125–O167 also forms. In HSE06 and r²SCAN an atom over 5 Å away moves by over 0.4 Å between the ends, so the energies may include a change in the stack itself. In r²SCAN another route's end, with the products placed otherwise, lies 0.11 eV under this one's, so the barrier from there is that much higher.", "HSE06": 1.72, "HISS": 2.06, "r²SCAN": 1.65, "r²SCAN+rVV10": 1.61, "RPBE": 1.16}, {"member": "at a depth of 1.9 Å (O134, which was bonded to four O)", "note": "In r²SCAN the program warned that an end may lie above its minimum, which would make the barrier from it too low. In r²SCAN another route's end, with the products placed otherwise, lies 0.06 eV under this one's, so the barrier from there is that much higher.", "HSE06": 1.38, "HISS": 1.64, "r²SCAN": 1.32, "r²SCAN+rVV10": 1.29, "RPBE": 0.93}, {"member": "at a depth of 2.1 Å (O141, which was bonded to four O)", "note": "In r²SCAN another route's start, with the reactants placed otherwise, lies 0.10 eV under this one's, so the barrier from there is that much higher.", "HSE06": 1.6, "HISS": 1.77, "r²SCAN": 1.59, "r²SCAN+rVV10": 1.59, "RPBE": 1.49}, {"member": "at a depth of 5.7 Å (O186, which was bonded to four O)", "note": "In HSE06 and r²SCAN an atom over 5 Å away moves by over 0.4 Å between the ends, so the energies may include a change in the stack itself.", "HSE06": 1.98, "HISS": 2.34, "r²SCAN": 2.05, "r²SCAN+rVV10": 2.02, "RPBE": 1.64}], "agreement": {"margin": 0.05, "all methods": {"on_each_member's_sign": {"agree": 4, "disagree": 0}, "on_each_pair's_order": {"agree": 5, "disagree": 1}}, "HISS against HSE06": {"on_each_member's_sign": {"agree": 4, "disagree": 0}, "on_each_pair's_order": {"agree": 6, "disagree": 0}, "mean_difference": 0.282, "mean_absolute_difference_as_percent_of_the_mean_size": 16.9, "mean_absolute_difference_in_changes_between_members_as_percent_of_their_mean_size": 33.9}, "r²SCAN against HSE06": {"on_each_member's_sign": {"agree": 4, "disagree": 0}, "on_each_pair's_order": {"agree": 6, "disagree": 0}, "mean_difference": -0.0175, "mean_absolute_difference_as_percent_of_the_mean_size": 3.1, "mean_absolute_difference_in_changes_between_members_as_percent_of_their_mean_size": 24.5}, "r²SCAN+rVV10 against HSE06": {"on_each_member's_sign": {"agree": 4, "disagree": 0}, "on_each_pair's_order": {"agree": 5, "disagree": 0, "too_close_to_tell": 1}, "mean_difference": -0.0425, "mean_absolute_difference_as_percent_of_the_mean_size": 3.7, "mean_absolute_difference_in_changes_between_members_as_percent_of_their_mean_size": 27.6}, "RPBE against HSE06": {"on_each_member's_sign": {"agree": 4, "disagree": 0}, "on_each_pair's_order": {"agree": 5, "disagree": 1}, "mean_difference": -0.365, "mean_absolute_difference_as_percent_of_the_mean_size": 21.9, "mean_absolute_difference_in_changes_between_members_as_percent_of_their_mean_size": 76.0}}}, {"quantity": "the reaction energy, in eV", "methods_and_checks": ["Plane-wave PAW DFT, with waves that fade out about a cutoff of 510 eV and end at 561, the one k-point (¼, ¼, ¼) and 0.01 eV of Gaussian smearing. A learned potential proposed each route, and r²SCAN and HSE06 each relaxed its ends and its elastic band, unless a member's note says otherwise. The other hybrids are single points on HSE06's path, and the other functionals on r²SCAN's. Each member has its own lowest route, so the partner atoms can differ, as well as what the series changes. A route has a start and an end. Each is this route's own local minimum, with the reactants or the products side by side, and their lowest form can lie well under it. A site alone was relaxed once from the clean stack's structure, with no search for lower forms. Against 10 measured activation energies of H₂'s reaction with dangling bonds and of the H's loss, with zero-point terms, HSE06 was 0.35 eV off on average (16% of their size). That missed our marks, but beat predicting no change between like cases. The others' mean misses were: HISS 0.36 eV (17%), r²SCAN 0.39 eV (18%). At the Si and Ge of a channel, its barriers counted from H₂ in the gas were on average 0.33 eV too low (21%), and its energies to free an H atom 0.48 eV too high (18%). Some of the measured barriers count from H₂ dissolved in the oxide, which could move that first error by 0.1 eV (6%) either way. Those are all in Si, SiGe, SiC or SiO₂, and no other material's, passivant's or step's energy was checked."], "members": [{"member": "at a depth of 0.6 Å (O181, which was bonded to four O)", "note": "In HSE06 and r²SCAN the step between the relaxed ends differs from its name, as Ge121–O186 also forms and Ge125–O167 also forms. In HSE06 and r²SCAN an atom over 5 Å away moves by over 0.4 Å between the ends, so the energies may include a change in the stack itself. In r²SCAN another route's end, with the products placed otherwise, lies 0.11 eV under this one's, so the barrier from there is that much higher.", "HSE06": -0.72, "HISS": -0.88, "r²SCAN": -0.7, "r²SCAN+rVV10": -0.65, "RPBE": -0.44}, {"member": "at a depth of 1.9 Å (O134, which was bonded to four O)", "note": "In r²SCAN the program warned that an end may lie above its minimum, which would make the barrier from it too low. In r²SCAN another route's end, with the products placed otherwise, lies 0.06 eV under this one's, so the barrier from there is that much higher.", "HSE06": 0.5, "HISS": 0.4, "r²SCAN": 0.46, "r²SCAN+rVV10": 0.48, "RPBE": 0.65}, {"member": "at a depth of 2.1 Å (O141, which was bonded to four O)", "note": "In r²SCAN another route's start, with the reactants placed otherwise, lies 0.10 eV under this one's, so the barrier from there is that much higher.", "HSE06": 0.57, "HISS": 0.58, "r²SCAN": 0.42, "r²SCAN+rVV10": 0.41, "RPBE": 0.41}, {"member": "at a depth of 5.7 Å (O186, which was bonded to four O)", "note": "In HSE06 and r²SCAN an atom over 5 Å away moves by over 0.4 Å between the ends, so the energies may include a change in the stack itself.", "HSE06": -0.89, "HISS": -1.18, "r²SCAN": -0.83, "r²SCAN+rVV10": -0.79, "RPBE": -0.49}], "agreement": {"margin": 0.05, "all methods": {"on_each_member's_sign": {"agree": 4, "disagree": 0}, "on_each_pair's_order": {"agree": 4, "disagree": 1, "too_close_to_tell": 1}}, "HISS against HSE06": {"on_each_member's_sign": {"agree": 4, "disagree": 0}, "on_each_pair's_order": {"agree": 6, "disagree": 0}, "mean_difference": -0.135, "mean_absolute_difference_as_percent_of_the_mean_size": 20.9, "mean_absolute_difference_in_changes_between_members_as_percent_of_their_mean_size": 17.1}, "r²SCAN against HSE06": {"on_each_member's_sign": {"agree": 4, "disagree": 0}, "on_each_pair's_order": {"agree": 5, "disagree": 0, "too_close_to_tell": 1}, "mean_difference": -0.0275, "mean_absolute_difference_as_percent_of_the_mean_size": 10.1, "mean_absolute_difference_in_changes_between_members_as_percent_of_their_mean_size": 12.3}, "r²SCAN+rVV10 against HSE06": {"on_each_member's_sign": {"agree": 4, "disagree": 0}, "on_each_pair's_order": {"agree": 5, "disagree": 1}, "mean_difference": -0.0025, "mean_absolute_difference_as_percent_of_the_mean_size": 13.1, "mean_absolute_difference_in_changes_between_members_as_percent_of_their_mean_size": 15.5}, "RPBE against HSE06": {"on_each_member's_sign": {"agree": 4, "disagree": 0}, "on_each_pair's_order": {"agree": 4, "disagree": 1, "too_close_to_tell": 1}, "mean_difference": 0.168, "mean_absolute_difference_as_percent_of_the_mean_size": 36.9, "mean_absolute_difference_in_changes_between_members_as_percent_of_their_mean_size": 32.3}}}, {"quantity": "the top's height over the separated reactants, with the site neutral, any molecule in the gas and any carrier at the band edge of Ge, in eV", "methods_and_checks": ["Plane-wave PAW DFT, with waves that fade out about a cutoff of 510 eV and end at 561, the one k-point (¼, ¼, ¼) and 0.01 eV of Gaussian smearing. A learned potential proposed each route, and r²SCAN and HSE06 each relaxed its ends and its elastic band, unless a member's note says otherwise. The other hybrids are single points on HSE06's path, and the other functionals on r²SCAN's. Each member has its own lowest route, so the partner atoms can differ, as well as what the series changes. A route has a start and an end. Each is this route's own local minimum, with the reactants or the products side by side, and their lowest form can lie well under it. A site alone was relaxed once from the clean stack's structure, with no search for lower forms. Against 10 measured activation energies of H₂'s reaction with dangling bonds and of the H's loss, with zero-point terms, HSE06 was 0.35 eV off on average (16% of their size). That missed our marks, but beat predicting no change between like cases. The others' mean misses were: HISS 0.36 eV (17%), r²SCAN 0.39 eV (18%). At the Si and Ge of a channel, its barriers counted from H₂ in the gas were on average 0.33 eV too low (21%), and its energies to free an H atom 0.48 eV too high (18%). Some of the measured barriers count from H₂ dissolved in the oxide, which could move that first error by 0.1 eV (6%) either way. Those are all in Si, SiGe, SiC or SiO₂, and no other material's, passivant's or step's energy was checked."], "members": [{"member": "at a depth of 0.6 Å (O181, which was bonded to four O)", "note": "In HSE06 and r²SCAN the step between the relaxed ends differs from its name, as Ge121–O186 also forms and Ge125–O167 also forms. In HSE06 and r²SCAN an atom over 5 Å away moves by over 0.4 Å between the ends, so the energies may include a change in the stack itself. In r²SCAN another route's end, with the products placed otherwise, lies 0.11 eV under this one's, so the barrier from there is that much higher.", "HSE06": 0.84, "HISS": 1.02, "r²SCAN": 0.51, "r²SCAN+rVV10": 0.34, "RPBE": 0.83}, {"member": "at a depth of 1.9 Å (O134, which was bonded to four O)", "note": "In r²SCAN the program warned that an end may lie above its minimum, which would make the barrier from it too low. In r²SCAN another route's end, with the products placed otherwise, lies 0.06 eV under this one's, so the barrier from there is that much higher.", "HSE06": 1.75, "HISS": 1.87, "r²SCAN": 1.42, "r²SCAN+rVV10": 1.26, "RPBE": 1.79}, {"member": "at a depth of 2.1 Å (O141, which was bonded to four O)", "note": "In r²SCAN another route's start, with the reactants placed otherwise, lies 0.10 eV under this one's, so the barrier from there is that much higher.", "HSE06": 2.13, "HISS": 2.28, "r²SCAN": 1.76, "r²SCAN+rVV10": 1.58, "RPBE": 2.25}, {"member": "at a depth of 5.7 Å (O186, which was bonded to four O)", "note": "In HSE06 and r²SCAN an atom over 5 Å away moves by over 0.4 Å between the ends, so the energies may include a change in the stack itself.", "HSE06": 0.78, "HISS": 0.78, "r²SCAN": 0.7, "r²SCAN+rVV10": 0.55, "RPBE": 1.15}], "agreement": {"margin": 0.05, "all methods": {"on_each_member's_sign": {"agree": 4, "disagree": 0}, "on_each_pair's_order": {"agree": 5, "disagree": 1}}, "HISS against HSE06": {"on_each_member's_sign": {"agree": 4, "disagree": 0}, "on_each_pair's_order": {"agree": 6, "disagree": 0}, "mean_difference": 0.113, "mean_absolute_difference_as_percent_of_the_mean_size": 8.2, "mean_absolute_difference_in_changes_between_members_as_percent_of_their_mean_size": 11.5}, "r²SCAN against HSE06": {"on_each_member's_sign": {"agree": 4, "disagree": 0}, "on_each_pair's_order": {"agree": 5, "disagree": 1}, "mean_difference": -0.277, "mean_absolute_difference_as_percent_of_the_mean_size": 20.2, "mean_absolute_difference_in_changes_between_members_as_percent_of_their_mean_size": 17.5}, "r²SCAN+rVV10 against HSE06": {"on_each_member's_sign": {"agree": 4, "disagree": 0}, "on_each_pair's_order": {"agree": 5, "disagree": 1}, "mean_difference": -0.442, "mean_absolute_difference_as_percent_of_the_mean_size": 32.2, "mean_absolute_difference_in_changes_between_members_as_percent_of_their_mean_size": 19.6}, "RPBE against HSE06": {"on_each_member's_sign": {"agree": 4, "disagree": 0}, "on_each_pair's_order": {"agree": 5, "disagree": 1}, "mean_difference": 0.13, "mean_absolute_difference_as_percent_of_the_mean_size": 9.8, "mean_absolute_difference_in_changes_between_members_as_percent_of_their_mean_size": 24.6}}}]}